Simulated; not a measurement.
{"formula": "LaSn3Se6", "space_group": "P2_1/m", "property": "plasma frequency and Fermi velocity", "method": {"name": "r²SCAN+rVV10", "program": "The DFT code and BoltzTraP2 26.3.1", "known_error": "In our tests on 28 metals, its plasma frequencies missed the measured ones by 13% in the median and were mostly too high, most of all in the magnets Fe and FeSn, at 1.7 and 2.6 times the measured."}, "notes": ["BoltzTraP2 interpolated the bands from 300 irreducible k-points. The sums over the Fermi surface are at 300 K, without spin–orbit coupling. The plasma frequency is Drude's, unscreened. All electrons are taken to have one mean free path λ, which isn't calculated. Correlations that make electrons heavier are left out."], "caution": "Some of these results are doubtful; see the notes after them.", "structure": {"cell": {"a": 12.012, "b": 4.096, "c": 12.327, "beta": 117.2}, "sites": [["La", "2e", 0.2218, 0.25, 0.0698], ["Sn", "2e", 0.3675, 0.25, 0.4946], ["Sn", "2e", 0.6326, 0.25, 0.1635], ["Sn", "2e", 0.9414, 0.25, 0.7111], ["Se", "2e", 0.1284, 0.25, 0.4608], ["Se", "2e", 0.2106, 0.25, 0.7925], ["Se", "2e", 0.5556, 0.25, 0.331], ["Se", "2e", 0.5822, 0.25, 0.9326], ["Se", "2e", 0.7302, 0.25, 0.7305], ["Se", "2e", 0.9744, 0.25, 0.0984]], "relaxed_in": "r²SCAN+rVV10", "starting_structure": "a calculated one from the Alexandria database"}, "values": {"plasma_frequency_eV": 1.48, "rms_fermi_velocity_1e5_m_per_s": 2.91, "resistivity_times_mean_free_path_1e-16_ohm_m2": 69.2, "lowest_plasma_frequency_eV": 0.95, "highest_plasma_frequency_eV": 1.92, "resistivity_times_mean_free_path_along_best_axis_1e-16_ohm_m2": 41.2, "resistivity_times_mean_free_path_along_worst_axis_1e-16_ohm_m2": 164}, "ground_state": {"method": "r²SCAN+rVV10", "program": "dft", "energy_above_hull_meV_per_atom": 73, "magnetic_order": "none"}, "notes_on_the_results": {"notes": ["The plasma frequency is 1.92 eV along b, 1.40 at 3° from c and 0.95 at 3° from the normal to the bc plane, with a root mean square of 1.48. On their own k-mesh, these sums have 0.27 states per eV and atom at the Fermi level.", "The resistivity times λ is 41.2 × 10⁻¹⁶ Ω m² along b, 76.9 at 5° from c and 164 at 5° from the normal to the bc plane, with a harmonic mean of 69.2.", "In this method it has few carriers, whose number rests on a slight overlap of the bands, so these figures are only rough."]}, "run_times": {"this_property": ["r²SCAN+rVV10 single point with band energies, 5 runs (20 atoms, 90 k-points): from 26 s (bands at 46 k-points) to 1.9 min (bands at 320 k-points) on 16 vCPUs, summing to 6.0 min.", "BoltzTraP2, band interpolation and Boltzmann transport, 3 runs (20 atoms, 4 bands): from 3 s (46 irreducible k-points) to 3 s (300 irreducible k-points) on 4 vCPUs (AMD EPYC), summing to 9 s.", "Together these used 96 vCPU-minutes."]}}